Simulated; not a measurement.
{"formula": "FeAs4", "space_group": "C222_1", "property": "elastic stiffness", "method": {"name": "r²SCAN, from the stresses under strains of about 1% with the atoms relaxed, at 0 K", "program": "dft", "known_error": "In our tests of r²SCAN on semiconductors and insulators without moments, the bulk modulus was typically 6% from the measured one (167 crystals), and the shear modulus 4%, mostly too high (57)."}, "notes": ["The constants are the independent ones, in Voigt's notation, with x along a and y in the plane of a and b.", "The first three moduli are a polycrystal's, as Hill's means of Reuss's and Voigt's bounds, and they give the sound speeds and the Debye temperature. The hydrostatic bulk modulus is a single crystal's, in the limit of zero pressure. The minimum conductivity is Cahill's estimate of what vibrations alone would carry in the same solid fully disordered, at high temperature, and isn't the crystal's.", "An elastically stable crystal can still have unstable vibrations.", "The remaining notes are on the crystal's structure and ground state.", "r²SCAN puts the magnetic metals Cr, Fe and Co too low in energy beside many of their compounds, so one that has been made can seem unstable, most of all where that element is among its competing phases."], "caution": "The crystal's structure or ground state is in some doubt; see the notes after the results.", "structure": {"cell": {"a": 5.389, "b": 10.97, "c": 5.931}, "sites": [["Fe", "4b", 0, 0.1787, 0.25], ["As", "8c", 0.1815, 0.1881, 0.6242], ["As", "8c", 0.2189, 0.4772, 0.7022]], "relaxed_in": "r²SCAN", "starting_structure": "a calculated one from the Alexandria database"}, "values": {"bulk_modulus_GPa": 111, "shear_modulus_GPa": 86.9, "young_modulus_GPa": 207, "poisson_ratio": 0.19, "elastically_stable": true, "elastic_constants_GPa": {"C11": 267, "C12": 69.1, "C13": 34.1, "C22": 219, "C23": 30.2, "C33": 250, "C44": 56.1, "C55": 79.1, "C66": 114}, "density_g_per_cm3": 6.73, "hydrostatic_bulk_modulus_GPa": 110, "bulk_modulus_bounds_GPa": [110, 112], "shear_modulus_bounds_GPa": [83.7, 90.0], "universal_anisotropy_index": 0.38, "bulk_over_shear_modulus": 1.28, "young_moduli_along_x_y_z_GPa": [243, 200, 244], "linear_compressibilities_along_x_y_z_per_TPa": [2.46, 3.34, 3.25], "longitudinal_sound_speed_km_per_s": 5.8, "transverse_sound_speed_km_per_s": 3.59, "mean_sound_speed_km_per_s": 3.96, "debye_temperature_K": 454, "minimum_lattice_thermal_conductivity_W_per_m_K": 1.1}, "ground_state": {"method": "r²SCAN", "program": "dft", "energy_above_hull_meV_per_atom": 30, "magnetic_order": "none"}, "notes_on_the_results": {"notes": ["The remaining notes are on the crystal's structure and ground state.", "Another structure of this formula, one built by analogy with a form of FeP₄, in space group C2/c, lies 13 meV per atom below the crystal.", "At its size, the gap in r²SCAN is typically 20 to 40% too narrow, by our tests, and can be under half the real one."]}, "run_times": {"this_property": ["r²SCAN relaxation in a fixed cell for the elastic constants, 6 runs (10 atoms, 300 k-points): from 23 s (5 steps) to 79 s (4 steps) on 16 vCPUs, summing to 4.8 min."]}}